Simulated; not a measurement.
{"formula": "Mn3Cr3Sb2O16", "space_group": "Cm", "property": "magnetic ground state among collinear orders", "method": {"name": "r²SCAN+U (U = 1.7 eV on Mn and 1 eV on Cr)", "program": "dft", "known_error": "On oxides and halides with a U in our tests, it told rightly whether a magnet has a net moment or is an antiferromagnet in 158 of 184, missed measured ordered moments by 0.3 μB on average, and gave an order to 10 of 11 that really have none. Its competing phases and elements may have used any of our builds. Put on one zero, their energies agreed within 0.13 meV per atom in nine of ten, but about one magnetic run in fifty ended in another state."}, "notes": ["The moments are spins alone, and a site's is that within a sphere whose radius is about 0.4 of its atom's shortest bond.", "A label such as Mn1 counts that element's sites, in the structure's order.", "The values with spin–orbit coupling rest on a further run, with no atom moved and the spins started along c. All the others leave it out.", "In our tests on oxides, the gap in r²SCAN with a U missed measured ones by 0.5 eV on average, and was about as often too wide as too narrow."], "caution": "Some of these results are doubtful; see the notes after them.", "values": {"magnetic_order": "ferromagnetic", "kind_of_order_is_decided_in_this_method": false, "net_moment_μB_per_formula_unit": 17.0, "magnetisation_T": 0.75, "site_moments_μB": {"Mn1": 2.69, "Mn2": 2.72, "Cr1": 2.37, "Cr2": 2.1, "O3": -0.19, "O6": -0.1, "O8": -0.05, "O11": -0.06, "O12": -0.05}, "with_spin_orbit": {"sizes_of_spin_moments_μB": {"Mn": 2.71, "Cr": {"from": 2.1, "to": 2.37}, "O": {"from": 0.0, "to": 0.19}}, "net_spin_moment_μB_per_formula_unit": 17.0}, "without_it_on_the_same_k_points": {"sizes_of_spin_moments_μB": {"Mn": 2.71, "Cr": {"from": 2.1, "to": 2.37}, "O": {"from": 0.0, "to": 0.19}}, "net_spin_moment_μB_per_formula_unit": 17.0}, "list_of_orders": [{"order": "parallel spins", "energy_meV_per_magnetic_atom": 0}, {"order": "spins opposed in none of the Cr2–Cr2 pairs at 2.83 Å, none of the Cr2–Mn1 pairs at 2.85 Å, none of the Cr2–Mn2 pairs at 4.81 Å and all of the Mn1–Mn2 pairs at 4.82 Å", "energy_meV_per_magnetic_atom": 1.5}, {"order": "spins opposed in none of the Cr2–Cr2 pairs at 2.83 Å, none of the Cr2–Mn1 pairs at 2.85 Å, all of the Cr2–Mn2 pairs at 4.81 Å and none of the Mn1–Mn2 pairs at 4.82 Å", "energy_meV_per_magnetic_atom": 2.1}, {"order": "Cr opposed to Mn (spins opposed in none of the Cr2–Cr2 pairs at 2.83 Å, all of the Cr2–Mn1 pairs at 2.85 Å, all of the Cr2–Mn2 pairs at 4.81 Å and none of the Mn1–Mn2 pairs at 4.82 Å)", "energy_meV_per_magnetic_atom": 37}, {"order": "spins opposed in all of the Cr2–Cr2 pairs at 2.83 Å, half of the Cr2–Mn1 pairs at 2.85 Å, half of the Cr2–Mn2 pairs at 4.81 Å and none of the Mn1–Mn2 pairs at 4.82 Å", "energy_meV_per_magnetic_atom": 48}]}, "structure": {"cell": {"a": 10.054, "b": 5.785, "c": 9.126, "beta": 91.18}, "sites": [["Mn", "2a", 0, 0, 0], ["Mn", "4b", 0.0867, 0.2519, 0.496], ["Cr", "2a", 0.3395, 0, 0.4953], ["Cr", "4b", 0.2534, 0.2552, 0.9932], ["Sb", "2a", 0.5021, 0, 0.2172], ["Sb", "2a", 0.8371, 0, 0.7165], ["O", "2a", 0.0059, 0, 0.6073], ["O", "2a", 0.1645, 0, 0.3985], ["O", "2a", 0.1682, 0, 0.9082], ["O", "2a", 0.3343, 0, 0.1104], ["O", "2a", 0.511, 0, 0.6003], ["O", "2a", 0.6523, 0, 0.3752], ["O", "2a", 0.6905, 0, 0.8662], ["O", "2a", 0.8406, 0, 0.1019], ["O", "4b", 0.0863, 0.2492, 0.1081], ["O", "4b", 0.2521, 0.2469, 0.6092], ["O", "4b", 0.4133, 0.2819, 0.8732], ["O", "4b", 0.4348, 0.2243, 0.3712]], "relaxed_in": "r²SCAN+U (U = 1.7 eV on Mn and 1 eV on Cr)", "starting_structure": "a calculated one from the Materials Project"}, "ground_state": {"method": "r²SCAN+U", "program": "dft", "energy_above_hull_meV_per_atom": 88}, "notes_on_the_results": {"notes": ["By their coarse meshes of k-points, the list's energies can be several meV off.", "The magnetic order is undecided, since the lowest states are too close to rank with confidence. One of them has opposed spins and no net moment, and the values are for another.", "This is the lowest state found from 52 collinear starts. The list's distances and energies, per Mn or Cr atom, are from rougher runs with fewer k-points, on the structure relaxed from parallel spins. With the full k-points, and relaxed only where that promised a gain, the best other state lies 1.5 meV per Mn or Cr atom higher. The list leaves out further states, from +3.6 up.", "The electrons with a U may settle in several states, and this is the lowest that a search found in this cell."]}}